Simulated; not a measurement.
{"property": "binding of a point defect to a dislocation", "host": "GaP", "host_structure": "zinc-blende", "dislocation": "perfect 60° dislocation", "burgers_vector": "1/2⟨110⟩, 3.86 Å long", "line": "⟨110⟩", "glide_plane": "{111}", "core": "Ga core", "form": "glide set, with a 5/7 ring and a single period (rings as seen along the line)", "defect": "C in place of P", "series": ["Substitutes for P, and its vacancy, at the perfect 60° dislocation (Ga core) in GaP, by defect", "C in place of P at the dislocations of GaP, by dislocation"], "definition": "The defect's energy in the perfect crystal less that at its best place found at the core, each over the same cell without it, so that a positive value means attraction. The defect is defined by the atoms added and removed, and may take any shape. The main value has the Fermi level at the middle of each method's own gap, and on each side the charge that HSE06 makes stable there, among those found. The cores' own bands keep their filling.", "cell": "A periodic cell of 576 atoms, 15.4 Å long along the line, has two straight dislocations of opposite sign. Each lies 19 Å from the nearest other, and the cell was strained to cancel its mean stress, except along the line. They were begun undissociated, and the cell is too small for widely split partials. The two cores are chemically unlike, and can carry opposite charges, which shifts each one's electrostatic potential. One dislocation takes the defect.", "method": "Plane-wave PAW DFT in our DFT code, at 0 K, with no vibrations or spin–orbit coupling. Every run has a cutoff of 330 eV (the middle of its fade, and below the program's default for many elements) and Gaussian smearing of 0.01 eV. r²SCAN relaxed the structures, at its own lattice. The values in HSE06 and a dielectric-dependent r²SCAN hybrid (10.7% exact exchange, which is 1/ε∞ in r²SCAN) are single points on those. Each supercell's energy follows our DFT code's search for lower electronic states, magnetic ones included. The reference is a perfect supercell of 576 atoms with the same length along the line. Forces are under 0.02 eV/Å, at the k-point (¼, ¼, ¼). Charged cells have Kumagai and Oba's correction, with r²SCAN's static permittivity (a mean of 11.4), and the two cells are aligned by the potential at the atoms farthest from the cores. A charge counts only where our own test finds its carriers bound to the defect, and not spread through the cell or along a core. A carrier that only a hybrid's own relaxation would trap is missed.", "search": "At the core the learned potential PET-MAD made 57 relaxations, from unlike sites and from random leaps. At each charge of the main search another learned potential relaxed 36 starts. DFT relaxed 20 structures: the lowest of those and some sites picked for their strain or bonding, and at other charges its own lowest and some with a bond opened. The perfect crystal was searched likewise, with 3 in DFT.", "known_errors": "This kind of calculation missed its small check against measurements. In Si, r²SCAN binds neutral O 44% and neutral B 90% more strongly than measured, and neutral Au 53% more weakly, though measurements average over sites. A weaker check of sites, mostly against images of nitride alloys, passed with 9 of 10: in eight cases in GaN, AlN and diamond (four from one experiment) r²SCAN puts the solute on the observed side of the core, as its size alone would, and in GaN it picks the dislocation that gathers more Al, but not the one that gathers more Mg. Binding energies in other hosts, and the charge levels, are unchecked. In 15 repeats, a cell with 1.8 times the atoms changed r²SCAN's binding by 0.025 eV (3%) on average, and by up to 0.08 eV (20%) for a charged dopant in GaAs. In 5, a longer line changed it by 0.016 eV (1%) on average. In 29 random cases, two searches from different seeds, one twice as wide and neither with exchanges of atoms, gave main values within 0.05 eV in 25. For a vacancy and an interstitial in SiC they differed by 0.6 and 0.7 eV (19 and 66%). In 6 cases the energy at some charge differed by over 0.1 eV, so the other charges and the levels are less sure. On 67 bindings in 14 semiconductors, r²SCAN in VASP differed by 0.024 eV (2%) on average, and at most by 0.18 eV (43%), for Cu in InP. That leaves out five in which VASP ended in another spin state, and those in which it gave no value. In 58 tests of r²SCAN, PBEsol and RPBE on small cells, these settings gave forces within 0.5% of those at 600 eV with the default cores.", "doubts": ["A charged defect's binding here includes the electrostatic potential of a charged line, which depends on the distance to the other core, and in a real crystal on its screening."], "charge": {"at_the_core": -1, "in_the_perfect_crystal": -1}, "binding_energy_eV": {"r²SCAN": 0.64, "HSE06": 0.66, "dielectric-dependent r²SCAN hybrid": 0.68}, "agreement": "All find attraction. They span 0.04 eV, or 6% of their mean size.", "by_charge": {"+3": {"r²SCAN at the core": "leaves holes in a band", "r²SCAN in the perfect crystal": "not calculated"}, "+1": {"r²SCAN at the core": "4 Ga at 1.91–2.04 Å, 0.0 μB, but not stable while the clean core is neutral, so the core itself may hold these carriers", "r²SCAN in the perfect crystal": "leaves holes in a band"}, "0": {"r²SCAN at the core": "4 Ga at 1.92–2.02 Å, 1.0 μB, but not stable while the clean core is neutral, so the core itself may hold these carriers", "r²SCAN in the perfect crystal": "leaves holes in a band"}, "−1": {"r²SCAN at the core": "4 Ga at 1.96–2.02 Å, 0.0 μB", "r²SCAN in the perfect crystal": "4 Ga at 2.03 Å, 0.0 μB", "binding_eV": {"r²SCAN": 0.64, "HSE06": 0.66}}}, "charge_levels": {"about": "Transitions between the charges that count, in eV above the perfect crystal's valence edge, so with no shallow, hydrogen-like ones. HSE06 has only the charges that r²SCAN makes stable, or nearly so, in or near its gap, at the core or in the crystal. The core's are given only within the window in which the clean core stays neutral, as judged by the clean array's bands and by opening or forming a bond to trap two carriers, with like trials of one. Here it's narrowed by a deeper trap, which separate runs found by relaxing a guest's charged form without the guest.", "r²SCAN": {"crystal's_gap": 1.85, "in_the_perfect_crystal": "none found", "window": [0.22, 1.11], "at_the_core": "none found", "binding_eV_with_the_Fermi_level_at_the_window's_ends": [0.64, 0.64]}, "HSE06": {"crystal's_gap": 2.23, "in_the_perfect_crystal": "none found", "window": [0.28, 1.47], "at_the_core": "none found", "binding_eV_with_the_Fermi_level_at_the_window's_ends": [0.66, 0.66]}}, "by_place": {"about": "r²SCAN's binding at each unlike place that it relaxed, with the charge −1 there and in the perfect crystal.", "columns": ["x from the core's middle (Å)", "y", "the clean site's volume (% over the crystal's)", "nearest atoms", "binding (eV)"], "rows": [[-0.5, 3.2, -5.8, "4 Ga at 1.96–2.02 Å", 0.64], [2.6, 3.2, -5.0, "4 Ga at 1.98–2.02 Å", 0.35], [-3.7, 3.0, -2.1, "4 Ga at 1.98–2.03 Å", 0.33], [-2.1, -0.1, 1.7, "4 Ga at 1.95–2.08 Å", 0.3], [8.8, -9.7, 0.2, "4 Ga at 2.03 Å", 0.04, "between the dislocations"], [-0.6, 3.4, -5.8, "4 Ga at 1.94–2.02 Å", -0.45], [-0.1, -3.2, 15.8, "4 Ga at 2.04–2.17 Å", -0.75]]}, "structures_in_r²SCAN": {"about": "Of the main states. Atoms are given in Å from the guest, with z along the line, and at the core y normal to {111}. The crystal's nearest neighbours are 2.36 Å apart. A Löwdin charge depends on its basis, and suits only a comparison of the two places.", "clean_core": {"period_ang": 3.86, "in_7.71_ang_of_line": {"rings_of_3_4_5_or_7_atoms": {"5": 2, "7": 6}, "atoms_without_their_four_usual_neighbours": {"Ga bonded to 1 Ga and 2 P": 2, "Ga bonded to 1 Ga and 3 P": 2}}, "shortest_and_longest_bonds_ang": {"Ga–P": [2.28, 2.56], "Ga–Ga": [2.41, 2.41]}, "least_and_greatest_bond_angle_deg": [93, 143]}, "at_the_core": {"ang_from_the_core's_middle": 3.3, "side": "the extra half-plane's (compressed)", "clean_site's_Voronoi_volume_percent_over_the_crystal's": -5.8, "clean_site's_neighbours": {"Ga": 4}, "electron's_potential_energy_at_the_clean_site_over_the_far_atoms'_eV": 0.09, "nearest_atoms": "4 Ga at 1.96–2.02 Å", "ang_off_its_site": 0.09, "host_atoms_that_moved_over_0.3_bonds": 0, "Lowdin_charge_e": -0.79, "moment_added_to_the_cell_muB": 0.0, "charge_correction_eV": 0.06, "atoms": ["C 0.00 0.00 0.00", "Ga 0.26 -1.86 0.59", "Ga -0.96 0.60 -1.63", "Ga 1.86 0.69 -0.15", "Ga -0.97 0.64 1.66", "P 3.09 -0.09 1.67", "P -3.12 -0.26 -1.69", "P 2.10 3.00 -0.15", "P -1.14 2.93 -1.89", "P -1.54 -3.32 0.49", "P -1.14 2.96 1.91", "Ga 2.47 -2.35 1.45", "P 3.06 -0.09 -2.10", "P -0.04 -0.05 3.74", "P -3.11 -0.23 2.10", "Ga 0.30 -2.20 -3.08", "P -0.04 -0.04 -3.81", "Ga -2.78 -2.59 -1.44", "Ga 2.59 -2.37 -2.35"]}, "in_the_perfect_crystal": {"nearest_atoms": "4 Ga at 2.03 Å", "ang_off_its_site": 0.0, "host_atoms_that_moved_over_0.3_bonds": 0, "Lowdin_charge_e": -0.76, "moment_added_to_the_cell_muB": 0.0, "charge_correction_eV": 0.06, "atoms": ["C 0.00 0.00 0.00", "Ga 0.00 -2.03 0.00", "Ga 1.91 0.68 0.00", "Ga -0.95 0.68 1.66", "Ga -0.95 0.67 -1.66", "P 1.09 -3.09 1.88", "P 1.09 -3.09 -1.88", "P 3.27 0.01 1.88", "P 3.27 0.01 -1.88", "P -2.17 -3.09 0.00", "P -3.26 0.01 1.90", "P -1.09 3.08 -1.90", "P 2.19 3.08 0.00", "P -1.09 3.08 1.90", "P -3.27 0.01 -1.90", "P -0.01 0.01 3.79", "P -0.01 0.01 -3.79"]}}, "run_times": ["r²SCAN relaxation of the host alone in the dipole's cell, with a search for lower electronic states, in our DFT code (576 atoms): 45 s on one H100.", "a search of a defect's sites and shapes, with the learned potential PET-MAD, 2 runs (576 atoms): 121 to 348 s each on 16 vCPUs (AMD EPYC, Intel Xeon).", "r²SCAN relaxation of the defect in the dipole's cell, with a search for lower electronic states, in our DFT code, 20 runs (576 atoms): 42 to 427 s each on one H100.", "relaxations with a learned potential, and not DFT, 7 runs (576 atoms): 2 to 7 s each on one shared H100.", "r²SCAN relaxation of the host after the guest has left, in the dipole's cell, with a search for lower electronic states, in our DFT code, 4 runs (576 atoms): 45 to 60 s each on one H100.", "HSE06 single point of the defect in the dipole's cell, with a search for lower electronic states, in our DFT code, 2 runs (576 atoms): 89 to 91 s each on one H100.", "HSE06 single point of the host alone in the dipole's cell, with a search for lower electronic states, in our DFT code (576 atoms): 85 s on one H100.", "r²SCAN relaxation of carriers that the clean core traps, in the dipole's cell, with a search for lower electronic states, in our DFT code, 6 runs (576 atoms): 64 to 160 s each on one H100.", "HSE06 single point of carriers that the clean core traps, in the dipole's cell, with a search for lower electronic states, in our DFT code, 2 runs (576 atoms): 90 to 91 s each on one H100.", "dielectric-dependent r²SCAN hybrid single point of the defect in the dipole's cell, with a search for lower electronic states, in our DFT code (576 atoms): 118 s on one H100.", "dielectric-dependent r²SCAN hybrid single point of the host alone in the dipole's cell, with a search for lower electronic states, in our DFT code (576 atoms): 116 s on one H100.", "r²SCAN relaxation of the host alone in the perfect supercell, with a search for lower electronic states, in our DFT code (576 atoms): 35 s on one H200.", "r²SCAN relaxation of the defect in the perfect supercell, with a search for lower electronic states, in our DFT code, 3 runs (576 atoms): 42 to 85 s each on one H100.", "HSE06 single point of the defect in the perfect supercell, with a search for lower electronic states, in our DFT code (576 atoms): 93 s on one H100.", "HSE06 single point of the host alone in the perfect supercell, with a search for lower electronic states, in our DFT code (576 atoms): 79 s on one H200.", "dielectric-dependent r²SCAN hybrid single point of the defect in the perfect supercell, with a search for lower electronic states, in our DFT code (576 atoms): 122 s on one H100.", "dielectric-dependent r²SCAN hybrid single point of the host alone in the perfect supercell, with a search for lower electronic states, in our DFT code (576 atoms): 112 s on one H200."]}